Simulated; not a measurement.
{"formula": "GeSi7O16", "space_group": "P3_121", "property": "effective masses", "method": {"name": "r²SCAN without spin–orbit coupling or phonons, as the bare bands' conductivity masses, averaged over each edge's carriers at 300 K", "program": "The DFT code and BoltzTraP2 26.3.1", "known_error": "We have no test on bands as narrow as its holes', whose masses depend strongly on the functional, and whose real carriers often hop as small polarons, while in our tests the electrons' masses of 12 semiconductors were 8% off HSE06's."}, "notes": ["A carrier's mass is the harmonic mean over directions.", "The distance to the next band is the least at one k-point, among the states within 0.1 eV of the edge.", "A density-of-states mass gives the effective density of states at 300 K, and can lie under the conductivity mass where a band isn't parabolic.", "The calculated cell is nearly 8 copies of a smaller one. That folds the bands, so the next band can be the same one, brought from another wavevector.", "The remaining notes are on the crystal's structure and ground state.", "The gap in r²SCAN is typically 20 to 30% too narrow, by our tests."], "values": {"electron_mass_mₑ": 0.58, "electron_masses_by_direction_mₑ": {"in the ab plane": 0.58, "along c": 0.57}, "electron_density_of_states_mass_mₑ": 0.57, "effective_density_of_conduction_states_at_300_K_per_cm3": 1.1e+19, "distance_to_the_next_conduction_band_eV": 1.01, "hole_mass_mₑ": 15, "hole_masses_by_direction_mₑ": {"in the ab plane": 35, "along c": 7.2}, "hole_density_of_states_mass_mₑ": 12, "effective_density_of_valence_states_at_300_K_per_cm3": 1.1e+21, "distance_to_the_next_valence_band_eV": 0.0}, "structure": {"cell": {"a": 9.863, "c": 10.869}, "sites": [["Ge", "3a", 0.2342, 0, "1/3"], ["Si", "3a", 0.7353, 0, "1/3"], ["Si", "3b", 0.236, 0, "5/6"], ["Si", "3b", 0.7286, 0, "5/6"], ["Si", "6c", 0.2319, 0.5015, 0.3364], ["Si", "6c", 0.2345, 0.501, 0.8372], ["O", "6c", 0.0569, 0.8515, 0.28], ["O", "6c", 0.0657, 0.3689, 0.7857], ["O", "6c", 0.0721, 0.3667, 0.2747], ["O", "6c", 0.0735, 0.8663, 0.7739], ["O", "6c", 0.1336, 0.7057, 0.6092], ["O", "6c", 0.1417, 0.7081, 0.1136], ["O", "6c", 0.2057, 0.6379, 0.3937], ["O", "6c", 0.2106, 0.6373, 0.8961]], "relaxed_in": "r²SCAN", "starting_structure": "an ordered model of a disordered alloy, made by putting other elements into a structure from the Materials Project or the Crystallography Open Database and relaxing it with the learned potential PET-OMat"}, "ground_state": {"method": "r²SCAN", "program": "dft", "energy_above_hull_meV_per_atom": 13, "magnetic_order": "none"}, "run_times": {"this_property": ["r²SCAN single point with band energies, 5 runs (72 atoms, 18 k-points): from 28 s (bands at 14 k-points) to 5.1 min (bands at 320 k-points) on 16 vCPUs (AMD EPYC), summing to 14 min.", "BoltzTraP2, band interpolation and Boltzmann transport (72 atoms, 18 bands, 168 irreducible k-points): 4 s on 4 vCPUs (AMD EPYC).", "Together these used 3.7 vCPU-hours."]}}